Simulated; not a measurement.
{"formula": "Au5Sn2Sb2", "space_group": "C2/m", "property": "Bader charges", "method": {"name": "r²SCAN+rVV10, with Bader's analysis of the density", "program": "our DFT code", "known_error": "In our tests on over 100 crystals, our DFT code's and VASP's mean charges of an element differed by 0.01 e in the median, and by about 0.3 e at most, in perchlorates, where our DFT code's match a calculation with all the electrons."}, "notes": ["Sites are numbered by element in the order of the structure's list, and are given only where an element's atoms differ by 0.05 e or more.", "A Bader charge is not an oxidation state: in a salt it's usually smaller, and in an alloy it also counts how the atoms share the space.", "Our own script averages the atoms' charges, and gives any maximum of the density on a bond between two like atoms of a non-metal or metalloid to those atoms.", "Electrons between the atoms, as in an electride, count as an atom's unless the density has a maximum there.", "The values leave out spin–orbit coupling."], "values": {"mean_charges_e": {"Au": -0.53, "Sn": 0.77, "Sb": 0.56}, "charges_of_unlike_sites_e": {"Au1": -0.32, "Au2": -0.64, "Au3": -0.53}, "mean_basin_volumes_Å3": {"Au": 24.4, "Sn": 21.0, "Sb": 24.2}}, "structure": {"cell": {"a": 14.663, "b": 4.444, "c": 8.874, "beta": 132.75}, "sites": [["Au", "2a", 0, 0, 0], ["Au", "4i", 0.1354, 0, 0.5381], ["Au", "4i", 0.364, 0, 0.9653], ["Sn", "4i", 0.3715, 0, 0.6537], ["Sb", "4i", 0.1161, 0, 0.8282]], "relaxed_in": "r²SCAN+rVV10", "starting_structure": "a calculated one from the Alexandria database"}, "ground_state": {"method": "r²SCAN+rVV10", "program": "our DFT code", "energy_above_hull_meV_per_atom": 116, "magnetic_order": "none"}, "run_times": {"this_property": ["Our DFT code, r²SCAN+rVV10 single point with Bader charges (9 atoms, 432 k-points): 22 s on 16 vCPUs (AMD EPYC)."]}}